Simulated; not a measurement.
{"formula": "CaPd6Al12", "space_group": "R-3m", "property": "relaxed structure and formation energy", "method": {"name": "r²SCAN", "program": "dft", "known_error": "On alloys and other crystals with few anions or none in our tests, it missed measured formation enthalpies by 0.05 eV per atom and volumes by 1.5% on average. Its competing phases and elements may have used any of our builds. Put on one zero, their energies agreed within 0.13 meV per atom in nine of ten, but about one magnetic run in fifty ended in another state."}, "notes": ["A learned potential took the relaxation's first steps, and DFT finished it. No distortion of lower symmetry was looked for, except any that an order of spins or orbitals brings, so the crystal may be unstable against one.", "The hull is built from a list of measured and predicted phases of these elements, in the same method. Most of those were relaxed by a learned potential and then loosely by DFT, which in a few left the potential's cell as it was.", "In our tests the cohesive energies of 22 transition metals missed by 0.4 eV per atom on average, and a compound carries its elements' errors in proportion.", "The states at the Fermi level are averaged over about 0.1 eV.", "A label such as Al1 counts that element's sites, in the structure's order.", "The formation energy is relative to fcc Ca, fcc Pd (ferromagnetic in r²SCAN, unlike the real metal; the moments lower that metal by about 10 meV per Pd atom) and fcc Al.", "Our list of phases has no other structure of this formula, so none was compared."], "values": {"formation_energy_eV_per_atom": -0.617, "energy_above_hull_meV_per_atom": 103, "cohesive_energy_eV_per_atom": 4.29, "band_gap_eV": 0.0, "states_at_fermi_level_per_eV_per_atom": 0.22, "unenhanced_sommerfeld_coefficient_mJ_per_K2_per_mol_of_atoms": 0.51, "density_g_per_cm3": 5.16, "volume_Å3_per_atom": 16.97, "magnetic_order": "none", "dimensions_of_bonding": 3, "is_polar": false, "nearest_neighbours_Å": {"Pd–Al": 2.49, "Ca–Al": 3.23}, "neighbours": {"Ca": "18 Al (6 at 3.23 and 12 at 3.82 Å) and 6 Pd at 3.85 Å", "Pd": "8 Al at 2.49 to 2.89 Å, 2 Pd at 3.11 Å and 1 Ca at 3.85 Å", "Al1": "4 Pd (2 at 2.49 and 2 at 2.61 Å), 7 Al at 2.64 to 3.41 Å and 2 Ca at 3.82 Å", "Al2": "4 Pd (1 at 2.53, 2 at 2.59 and 1 at 2.89 Å), 5 Al (2 at 2.77, 2 at 2.92 and 1 at 3.20 Å) and 1 Ca at 3.23 Å"}, "lowest_mixture_of_other_formulas": [{"formula": "Pd2Al3", "space_group": "P-3m1", "share_of_atoms": 0.504, "formation_energy_eV_per_atom": -0.804, "structure_is_from": "the Materials Project"}, {"formula": "Ca2Pd3Al9", "space_group": "Cmcm", "share_of_atoms": 0.368, "formation_energy_eV_per_atom": -0.659, "structure_is_by_analogy": true}, {"formula": "Pd8Al21", "space_group": "I4_1/a", "share_of_atoms": 0.127, "formation_energy_eV_per_atom": -0.556, "structure_is_from": "the Materials Project"}], "energy_above_that_mixture_meV_per_atom": 103}, "structure": {"cell": {"a": 11.348, "c": 8.673}, "sites": [["Ca", "3a", 0, 0, 0], ["Pd", "18h", 0.1415, 0.8585, 0.5796], ["Al", "18g", 0.3838, 0, 0.5], ["Al", "18h", 0.0857, 0.9143, 0.3173]], "relaxed_in": "r²SCAN", "before_relaxation": {"source": "a calculated one from the Alexandria database", "space_group": "R-3m", "cell": {"a": 11.418, "c": 8.734}, "sites": [["Ca", "3a", 0, 0, 0], ["Pd", "18h", 0.1419, 0.8581, 0.5789], ["Al", "18g", 0.3845, 0, 0.5], ["Al", "18h", 0.085, 0.915, 0.3169]]}}, "notes_on_the_results": {"notes": ["No lower state came from starting with parallel spins."]}, "run_times": {"relaxation_and_ground_state": ["The learned potential PET-MAD, first guess at the structure, which DFT may not use (19 atoms): 10 s on 4 vCPUs (AMD EPYC).", "r²SCAN single point, 2 runs (19 atoms): 22 s (100 k-points, light settings) and 31 s (28 k-points, spin-polarised) on 4 vCPUs (Intel Xeon).", "r²SCAN single point, 3 runs (19 atoms): from 8 s to 19 s (both of those: 100 k-points, spin-polarised, light settings) on 16 vCPUs (Intel Xeon), summing to 37 s.", "r²SCAN relaxation (19 atoms, 175 k-points, 5 steps): 8 s on 16 vCPUs (AMD EPYC).", "r²SCAN single point with band energies (19 atoms, 175 k-points, bands at 103 k-points): 10 s on 16 vCPUs (AMD EPYC).", "Together these used 19 vCPU-minutes."]}}